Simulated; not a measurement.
{"formula": "Ca3Pd8Sb", "space_group": "R3m", "property": "Mössbauer parameters", "of": {"nucleus": "121Sb"}, "method": {"name": "r²SCAN", "program": "dft", "known_error": "In our tests its isomer shifts missed 16 measured ones by 0.5 mm/s on average, and its quadrupole couplings missed 83 measured ones of various elements, three of them Sb's, by 10% in the median."}, "notes": ["The parameters are for atoms at rest. Velocities are for the γ ray of 37.13 keV. The coupling is eQVzz, for the ground level's tabulated quadrupole moment Q of −543 mb (Stone, IAEA, INDC(NDS)-0833, 2021).", "The isomer shift is against InSb, from the density at the nucleus by a straight line that is fitted to the measured shifts of 16 sites. In our tests that line put InSb itself at +0.47 mm/s, and not at zero. How well it ranks similar crystals hasn't been tested.", "Spin–orbit coupling is left out, which can move the gradients at and beside Sb. In our tests it moved some heavy elements' by next to nothing, and Bi's in Bi₂Se₃ by over half."], "structure": {"cell": {"a": 5.431, "c": 26.477}, "sites": [["Ca", "3a", 0, 0, 0], ["Ca", "3a", 0, 0, 0.1307], ["Ca", "3a", 0, 0, 0.5176], ["Pd", "3a", 0, 0, 0.3159], ["Pd", "3a", 0, 0, 0.8172], ["Pd", "9b", 0.1651, 0.8349, 0.4018], ["Pd", "9b", 0.1665, 0.8335, 0.8997], ["Sb", "3a", 0, 0, 0.6493]], "relaxed_in": "r²SCAN", "starting_structure": "a calculated one from the Alexandria database"}, "values": {"sites": {"Sb": {"isomer_shift_mm_per_s": -1.33, "quadrupole_coupling_mm_per_s": -1.34, "Vzz_1e21_V_per_m2": 3.05, "asymmetry": 0, "Vzz_axis": "along c"}}}, "ground_state": {"method": "r²SCAN", "program": "dft", "energy_above_hull_meV_per_atom": 92, "magnetic_order": "none"}, "notes_on_the_results": {"notes": ["By Löwdin's projections, Sb's valence shell holds 1.68 s and 3.34 p electrons, of which the p orbital along the axis of Vzz holds 1.07 electrons, and the two across it 1.14 each on average. These counts move charge from anions to cations, so they compare only between sites with like neighbours, and to about 0.03 electron. In our tests an imbalance of under 0.2 electron followed the gradient poorly. In a few test crystals an s electron was worth about −19 mm/s of shift, and a p electron +1."]}, "run_times": {"this_property": ["r²SCAN single point with electric field gradients (12 atoms, 864 k-points): 19 s on 16 vCPUs (Intel Xeon).", "r²SCAN single point with electric field gradients (12 atoms, 500 k-points): 2.0 min on 4 vCPUs (Intel Xeon).", "r²SCAN single point (12 atoms, 500 k-points): 2.7 min on 4 vCPUs (Intel Xeon).", "Together these used 24 vCPU-minutes."]}}